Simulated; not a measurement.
{"formula": "N2O4", "space_group": "Im-3", "property": "band gap", "method": {"name": "HSE06, without phonons or spin–orbit coupling, but for the values that name the coupling", "program": "dft", "known_error": "In our tests on crystals of molecules or rare-gas atoms, HSE06's gap was 2 to 4.6 eV narrower than our G₀W₀'s and 3.8 narrower than one measured band gap, though 0.3 above one edge of absorption."}, "structure": {"cell": {"a": 7.6}, "sites": [["N", "12d", 0.3821, 0, 0], ["O", "24g", 0, 0.144, 0.3219]], "relaxed_in": "r²SCAN+rVV10", "starting_structure": "a measured one from the Crystallography Open Database"}, "values": {"band_gap_eV": 4.41, "gap_type": "direct", "valence_top_at": "H", "conduction_bottom_at": "H", "least_direct_gap_eV": 4.41, "band_gap_with_spin_orbit_eV": 4.41}, "ground_state": {"method": "r²SCAN+rVV10", "program": "dft", "energy_above_hull_meV_per_atom": 0, "band_gap_eV": 3.13, "magnetic_order": "none"}, "notes_on_the_results": {"notes": ["Spin–orbit coupling doesn't change the gap in r²SCAN on this structure, and so is taken not to change HSE06's.", "The remaining notes are on the crystal's structure and ground state.", "Its volume ends 6% smaller than in the measured structure from which it began. The calculation leaves out thermal and zero-point expansion."]}, "run_times": {"this_property": ["HSE06 single point with band energies (18 atoms, 3×3×3 k-mesh, bands at 3 k-points): 10 s on 16 vCPUs (AMD EPYC).", "r²SCAN single point, 2 runs (18 atoms): 4 s (4×4×4 k-mesh) and 8 s (6×6×6 k-mesh) on 4 vCPUs.", "r²SCAN single point with band energies, 2 runs (18 atoms, 4×4×4 k-mesh): 6 s (bands at 2 k-points) and 8 s (bands at 23 k-points) on 4 vCPUs (Intel Xeon).", "r²SCAN+SOC single point with band energies (18 atoms, 4×4×4 k-mesh, with a search for the band edges over many further k-points): 9 s on 16 vCPUs (AMD EPYC).", "Together these used 6.8 vCPU-minutes.", "Of these, the runs added for a study of the band edges with spin–orbit coupling (methods run: r²SCAN, r²SCAN+SOC) used 4.1 vCPU-minutes.", "A calculation may also rest on runs that weren't added for it."]}}